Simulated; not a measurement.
{"formula": "TiTa3C4", "space_group": "Pm-3m", "property": "shifts of the vibrations at Γ with pressure", "method": {"name": "harmonic modes at Γ, from force constants by perturbation theory in r²SCAN, in cells with 2% less and more volume, with the shape and atoms relaxed", "program": "The DFT code, with our own scripts for the modes and their slopes", "known_error": "In our only test on a metal, Sb, the slope was nearly twice the measured one, while in 14 insulators without moments, half of 62 measured slopes, all under 10 cm⁻¹ per GPa, were met within 0.4."}, "notes": ["A Grüneisen parameter is −d ln ν/d ln V, and a slope is that times the frequency over the bulk modulus, both at zero pressure and 0 K.", "In our tests, two codes' Grüneisen parameters differed by up to 0.15 for lines above 170 cm⁻¹, and mostly by up to 0.4 for those from 90 to 150, and none under 90 was compared. For a line near 90 cm⁻¹ that pressure softens fast, they were −5.9 and −4.4.", "In our tests on 20 non-magnetic metals in r²SCAN, 1.5 times the k-points along each axis changed the highest line's Grüneisen parameter by 3% or less in 18, and by 10 and 14% in the other two.", "The k-points can move a metal's low modes far: in our tests a denser mesh raised one by half in one metal, and made a large imaginary one real in another.", "The values leave out spin–orbit coupling."], "caution": "Some of these results are doubtful; see the notes after them.", "structure": {"cell": {"a": 4.433}, "sites": [["Ti", "1a", 0, 0, 0], ["Ta", "3c", 0, 0.5, 0.5], ["C", "1b", 0.5, 0.5, 0.5], ["C", "3d", 0.5, 0, 0]], "relaxed_in": "r²SCAN", "starting_structure": "a calculated one from the Alexandria database"}, "values": {"highest_mode_slope_cm-1_per_GPa": 3.0, "highest_mode_gruneisen_parameter": 1.54, "least_gruneisen_parameter_of_modes_from_50_cm-1": 1.4, "modes": [{"frequency_cm-1": 157, "symmetry": "T2u", "allowed_in": "neither Raman nor infrared", "gruneisen_parameter": 1.4, "slope_cm-1_per_GPa": 0.7, "kinetic_energy_and_motion": "Ta 99%"}, {"frequency_cm-1": 175, "symmetry": "T1u", "allowed_in": "infrared", "gruneisen_parameter": 1.7, "slope_cm-1_per_GPa": 0.9, "kinetic_energy_and_motion": "Ta 98%"}, {"frequency_cm-1": 269, "symmetry": "T1u", "allowed_in": "infrared", "gruneisen_parameter": 1.66, "slope_cm-1_per_GPa": 1.4, "kinetic_energy_and_motion": "Ti 85%"}, {"frequency_cm-1": 534, "symmetry": "T1u", "allowed_in": "infrared", "gruneisen_parameter": 1.57, "slope_cm-1_per_GPa": 2.6, "kinetic_energy_and_motion": "C 92%; stretches Ti–C"}, {"frequency_cm-1": 582, "symmetry": "T1u", "allowed_in": "infrared", "gruneisen_parameter": 1.77, "slope_cm-1_per_GPa": 3.2, "kinetic_energy_and_motion": "C 97%; stretches Ta–C"}, {"frequency_cm-1": 599, "symmetry": "T2u", "allowed_in": "neither Raman nor infrared", "gruneisen_parameter": 1.77, "slope_cm-1_per_GPa": 3.3, "kinetic_energy_and_motion": "C 99%; stretches Ta–C"}, {"frequency_cm-1": 631, "symmetry": "T1u", "allowed_in": "infrared", "gruneisen_parameter": 1.54, "slope_cm-1_per_GPa": 3.0, "kinetic_energy_and_motion": "C 99%; stretches Ta–C"}], "bulk_modulus_GPa": 323}, "ground_state": {"method": "r²SCAN", "program": "dft", "energy_above_hull_meV_per_atom": 1, "magnetic_order": "none"}, "notes_on_the_results": {"notes": ["If it's really a metal, free electrons largely hide the infrared lines.", "A separate calculation of its harmonic spectrum, by frozen waves, found no imaginary mode at its own wavevectors."]}, "run_times": {"this_property": ["r²SCAN relaxation in a fixed cell, 2 runs (8 atoms, 11×11×11 k-mesh, 1 step): 5 to 6 s each on 16 vCPUs (AMD EPYC).", "r²SCAN relaxation in a fixed cell (8 atoms, 11×11×11 k-mesh, 1 step): 8 s on 4 vCPUs (AMD EPYC).", "r²SCAN DFPT Γ-point phonons with their ground state, 3 runs (8 atoms, 11×11×11 k-mesh): 2.8 to 3.1 min each on 16 vCPUs (AMD EPYC), summing to 8.8 min.", "Together these used 2.4 vCPU-hours."]}}